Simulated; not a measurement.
{"formula": "Sc2CrIrO8", "space_group": "Cmmm", "property": "surface energy and work function", "of": {"face": "(0 0 1)", "termination": "half a plane of CrO2, with ScO2 at 1.50 Å beneath it as cut"}, "method": {"name": "r²SCAN on a slab", "program": "dft", "known_error": "In our r²SCAN tests on four faces of Fe and Ni, work functions were 0.25 to 1.0 eV too low, and Fe's mean surface energy matched measurement; other magnets' are untested."}, "notes": ["The slab was started in the crystal's magnetic order, and no other was tried at the face.", "The surface stress is rough: in our test on one face of a metal, it went from 0.8 to 1.9 N/m with the mesh and the thickness.", "The moments are sizes, for each element's outermost atoms, however deep those lie. Each is within a sphere whose radius is about 0.4 of its atom's shortest bond, so a change in that bond at the face changes the value by that alone.", "The cut leaves half of one plane on each side, and a face that ends in a whole plane can have very different values.", "The cut breaks 9.3 Cr–O (1.92 Å) and 9.3 Sc–O (2.07 Å) bonds per nm², for the two new faces together.", "The slab is bare and stoichiometric. A learned potential (PET-OMat) chose its cut and starting positions, from which r²SCAN relaxed it. A reconstruction may have been missed, and no other thickness was tried.", "The values leave out spin–orbit coupling.", "The remaining notes are on the crystal's structure and ground state.", "Without a U, r²SCAN can turn an insulating oxide or halide with moments into a metal.", "The magnetic orders were compared without spin–orbit coupling, which is strong on Ir, and can change which is lowest.", "r²SCAN can give a metal moments that are too large, or that the real one lacks, and can choose the wrong order."], "caution": "The crystal's structure or ground state is in some doubt; see the notes after the results.", "values": {"surface_energy_J_per_m2": 0.91, "work_function_eV": 5.57, "tensile_surface_stress_averaged_over_directions_N_per_m": -0.4, "outer_atoms_move_out_from_slab_middle_A": {"Cr": -0.41, "O": 0.22}, "moment_within_spheres_of_topmost_atoms_μB": {"Cr": 0.79, "Ir": {"least": 0.73, "greatest": 1.04}}, "their_moment_within_spheres_in_the_crystal_μB": {"Cr": 1.19, "Ir": 0.66}}, "structure": {"cell": {"a": 6.462, "b": 6.658, "c": 6.167}, "sites": [["Sc", "4k", 0, 0, 0.2453], ["Cr", "2b", 0.5, 0, 0], ["Ir", "2c", 0.5, 0, 0.5], ["O", "4g", 0.2181, 0, 0], ["O", "4h", 0.2085, 0, 0.5], ["O", "8n", 0, 0.3192, 0.2432]], "relaxed_in": "r²SCAN", "starting_structure": "a calculated one from the Alexandria database", "slab": {"atoms": 48, "thickness_A": 12.3, "surface_cell": {"a": 4.64, "b": 9.28, "gamma": 91.7}}}, "ground_state": {"method": "r²SCAN", "program": "dft", "energy_above_hull_meV_per_atom": 123, "magnetic_order": "antiferromagnetic", "kind_of_order_is_decided_in_this_method": false}, "notes_on_the_results": {"notes": ["The slab has a gap of 0.20 eV, at whose middle the Fermi level is taken.", "The remaining notes are on the crystal's structure and ground state.", "The magnetic order is undecided, since the lowest states are too close to rank with confidence."]}, "run_times": {"this_property": ["The learned potential PET-OMat, first guess at the structure, which DFT may not use (24 atoms): 11 s on 4 vCPUs (AMD EPYC).", "The learned potential PET-OMat, screening and relaxations of candidate slabs, 4 runs: from 2.3 min (at most 96 atoms, 1 face) to 8.9 min (at most 96 atoms, 10 faces) on 16 vCPUs, summing to 19 min.", "r²SCAN relaxation in a fixed cell, 3 runs (spin-polarised, cell with vacuum): from 2.1 min (48 atoms, 32 k-points, 9 steps) to 12 min (72 atoms, 20 k-points, 12 steps) on 16 vCPUs (AMD EPYC), summing to 18 min.", "r²SCAN single point, 6 runs (spin-polarised): from 81 s (24 atoms, 900 k-points) to 10 min (72 atoms, 42 k-points, cell with vacuum) on 16 vCPUs, summing to 21 min.", "r²SCAN single point with band energies (48 atoms, 72 k-points, bands at 22 k-points, spin-polarised, cell with vacuum): 2.8 min on 16 vCPUs (AMD EPYC).", "Together these used 16 vCPU-hours.", "These runs were for 3 cuts of its faces together."]}}